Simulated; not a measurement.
{"formula": "Sc4V2O9", "space_group": "P-3c1", "property": "lattice thermal conductivity", "of": {"temperature_K": 300}, "method": {"name": "the phonons' Boltzmann equation with three-phonon, four-phonon and isotope scattering but none by spins, and wave-like tunnelling between branches, on forces from r²SCAN+U", "program": "The DFT code, phono3py 4.13 and FourPhonon 1.3, with our own scripts for the force constants", "known_error": "Our test against measurement left out runs that failed such a check."}, "notes": ["The crystal is taken as perfectly ordered, and any mixing of its elements on one kind of site, as in a solid solution, would usually lower the conductivity, and greatly if their masses differ widely.", "An element's sites are numbered in the order in which the structure lists them.", "Wavevectors q are in the reciprocal axes of the conventional cell.", "The remaining notes are on the crystal's structure and ground state.", "In our tests on oxides, the gap in r²SCAN with a U missed measured ones by 0.5 eV on average, and was about as often too wide as too narrow.", "r²SCAN+U can choose the wrong magnetic order, or give one to a crystal that really has none."], "caution": "Some of these results are doubtful; see the notes after them.", "values": {"conductivity_W_per_m_K": null}, "structure": {"cell": {"a": 5.242, "c": 14.108}, "sites": [["Sc", "4d", "1/3", "2/3", 0.0251], ["Sc", "4d", "1/3", "2/3", 0.3132], ["V", "4c", 0, 0, 0.1484], ["O", "6f", 0.2909, 0, 0.25], ["O", "12g", 0.0343, 0.3567, 0.9158]], "relaxed_in": "r²SCAN+U (U = 1 eV on V)", "starting_structure": "a calculated one from the Alexandria database"}, "ground_state": {"method": "r²SCAN+U", "program": "dft", "energy_above_hull_meV_per_atom": 48, "magnetic_order": "antiferromagnetic"}, "notes_on_the_results": {"notes": ["The conductivity isn't settled, since the fitted force constants miss the cubic forces by 31.1%, where the limit is 25%. That is a failure of the fit, which in a magnet or a metal can come of the electrons changing their state as the atoms move.", "The solution itself came to 4.31 W/(m K), as a mean over directions. That and the figures below may be far off, and count as no values. The force constants were fitted to the forces in 24 randomly displaced supercells, with Born charges found by perturbation theory with PBEsol+U, on the crystal as relaxed in that, with a U of 2.4 eV on V.", "By direction, the solution came to 4.20 W/(m K) in the plane of a and b, and 4.53 along c.", "The forces are those of the antiferromagnetic state that was calculated, at 0 K. Its spins or orbitals then have less symmetry than the crystal, so the fit averages the force constants over their domains, and misses the harmonic forces by 2.2%. Heat that the spins carry is left out, and so is their scattering of phonons. That scattering would lower the lattice's part, above all where the spins are disordered. In our test at 300 K, MnF₂, MnO and MnTe, and NiO and Fe₂O₃ with a U, came out at 0.7 to 1.4 times their measured conductivities, but Cr₂O₃ at 3.4 times.", "The heat capacity is 2.86 MJ/(m³ K). In displacements as large as classical thermal motion's, the cubic forces are 15% of the harmonic ones. The strongest bonds set that figure, which says little of a loosely held atom. Over all the modes, most of which carry little heat, the phonons' widths are on average 3.4% of their frequencies. Four-phonon collisions make 3% of the scattering of those that carry the heat.", "Half of the heat is carried by phonons below 90 cm⁻¹, and nine tenths below 246, in a spectrum that reaches 690. Half is carried by free paths of over 12 nm, in modes that hold 0.89% of the heat capacity. Half is carried by phonons that are faster than 4.0 km/s, and half by those that live longer than 2.9 ps. These medians follow whichever modes still carry the heat, so more scattering can raise them.", "By frequency, in steps of 50 cm⁻¹ from zero, the shares of the heat are 8, 45, 21, 10, 6, 3 and 2%, with 4% above 350. By branch, counted from the lowest at each wavevector, the first 6 carry 12, 25, 21, 7, 6 and 3%, and the other 84 together 26%.", "These are the 8 modes with the largest shares of the heat on this mesh of 147 wavevectors, each with its number of equivalent wavevectors, its frequency, speed and lifetime, and their joint share: branch 3 at q = (0, 0, 1/3), ×2, 64 cm⁻¹, 7.8 km/s, 19 ps, 9.9%; branch 2 at q = (0, 1/7, 1/3), ×6, 59 cm⁻¹, 4.3 km/s, 19 ps, 8.7%; branch 3 at q = (1/7, 0, 0), ×6, 90 cm⁻¹, 8.1 km/s, 3.2 ps, 6.3%; branch 2 at q = (1/7, 0, 0), ×6, 44 cm⁻¹, 4.3 km/s, 7.7 ps, 4.3%; branch 1 at q = (0, 1/7, 1/3), ×6, 58 cm⁻¹, 4.3 km/s, 7.0 ps, 3.3%; branch 5 at q = (1/7, 0, 1/3), ×6, 108 cm⁻¹, 7.7 km/s, 2.1 ps, 3.1%; branch 2 at q = (1/7, 0, 1/3), ×6, 55 cm⁻¹, 4.3 km/s, 5.3 ps, 2.5%; branch 4 at q = (1/7, 1/7, 1/3), ×12, 103 cm⁻¹, 3.8 km/s, 4.6 ps, 2.2%. The modes nearest Γ also stand for the longer waves that the mesh misses, so their shares, and those of the lowest frequencies, depend on the mesh.", "It would be 3% higher without four-phonon scattering, the same with one isotope of each element, and the same by relaxation times, which treat every collision as resisting the flow. Tunnelling between modes gives 25% of it, or 1.1 W/(m K), which is left out of the shares of the heat above. Our own correction for the longest sound waves, which phono3py's mesh samples poorly, gives 13% of the conductivity. In grains of 100 nm, whose walls scatter every phonon, it is 3.63 W/(m K), or 84% as much. That includes 1.1 W/(m K) of tunnelling, which was calculated again with the walls' scattering added to the modes' widths. Of the heat in those grains, tunnelling aside, half is carried below 105 cm⁻¹ and nine tenths below 271, and the lowest three branches carry 50%. With tunnelling, the conductivity within such a grain is 3.72 W/(m K) along a, 3.72 along b and 3.43 along c. Tunnelling isn't calculated again for the mean values without four-phonon scattering and with one isotope of each element, but is held at 1.1 W/(m K).", "By the fitted force constants, the lowest optical mode at Γ is 94 cm⁻¹, moving the atoms mostly perpendicular to c, with 41% of its kinetic energy on Sc (40% on Sc2), 32% on V and 26% on O (21% on O1); and the lowest mode of the waves that double the cell, at A, is 49 cm⁻¹, moving the atoms mostly perpendicular to c, with 42% of its kinetic energy on Sc (21% on Sc2 and 21% on Sc1), 33% on O (22% on O2 and 11% on O1) and 25% on V. A mode can be low because its atoms are heavy, so these shares needn't show which atom is held most loosely.", "A separate calculation of its harmonic spectrum, by frozen waves, found no imaginary mode at its own wavevectors."]}, "run_times": {"this_property": ["Drawing of randomly displaced supercells: 6 s on 4 vCPUs (AMD EPYC).", "r²SCAN+U single point, 13 runs (spin-polarised): from 8 s (240 atoms, 2 k-points) to 38 s (300 atoms, 2×2×2 k-mesh) on one H100 GPU, summing to 4.3 min.", "r²SCAN+U single point (300 atoms, 2×2×2 k-mesh, spin-polarised): 46 min on 32 vCPUs (AMD EPYC).", "r²SCAN+U single point, 14 runs (spin-polarised): from 5.9 min (240 atoms, 2 k-points) to 41 min (300 atoms, 2 k-points) on 16 vCPUs, summing to 4.1 h.", "PBEsol+U single point, 2 runs (60 atoms, 16 k-points, spin-polarised): 36 to 42 s each on 4 vCPUs.", "PBEsol+U single point (60 atoms, 60 k-points, spin-polarised): 47 s on 16 vCPUs (AMD EPYC).", "PBEsol+U search for the lowest filling of the orbitals (60 atoms, 6 k-points, spin-polarised, light settings): 2.4 min on 16 vCPUs (AMD EPYC).", "PBEsol+U relaxation (60 atoms, 16 k-points, spin-polarised, 14 steps): 8.7 min on 4 vCPUs (Intel Xeon Platinum 8488C).", "PBEsol+U single point with band energies (60 atoms, 60 k-points, bands at 57 k-points, spin-polarised): 1.7 min on 16 vCPUs (AMD EPYC).", "PBEsol+U single point with band energies, 2 runs (60 atoms, 60 k-points, spin-polarised): 2.0 min (bands at 8 k-points) and 2.4 min (bands at 24 k-points) on 4 vCPUs (Intel Xeon 6975P-C).", "PBEsol+U DFPT permittivity and Born charges with their ground state (60 atoms, 24 k-points, 64-point k-mesh for the field's response in a reduced basis, spin-polarised): 15 min on one H100 GPU.", "phono3py and FourPhonon, phonon Boltzmann transport with three-phonon scattering and randomly sampled four-phonon processes, after a fit of force constants to given forces (30 atoms, 147 three-phonon q-points): 4.2 min on 16 vCPUs (AMD EPYC).", "Together these used 94 vCPU-hours and 19 min of an H100."]}}